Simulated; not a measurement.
{"formula": "NdOs4Sb12", "space_group": "Im-3", "property": "Raman spectrum", "method": {"name": "harmonic modes at Γ, from force constants by perturbation theory in r²SCAN", "program": "Our DFT code, with our own scripts for the modes and their symmetries", "known_error": "In our tests on 8 metals, half of 23 measured Raman lines were met within 2.1%, but three were 13 to 15% off; none of those crystals had an imaginary mode at Γ."}, "notes": ["Only a few kinds of bond are examined in naming a mode's motion, so it may also stretch others.", "The lines' areas aren't calculated.", "The k-points can move a metal's low modes far: in our tests a denser mesh raised one by half in one metal, and made a large imaginary one real in another.", "Our tests of these vibrations against measurement had no crystal with a partly filled 4f shell in the core.", "The values leave out spin–orbit coupling.", "The remaining notes are on the crystal's structure and ground state.", "Nd is calculated as trivalent, with its 4f electrons held in the core, so their moment and levels are left out. Its PAW file is pslibrary's, regenerated with an added f projector that was set by agreement with VASP.", "The ground state's values with spin–orbit coupling are our DFT code's without it, plus the changes that VASP finds in r²SCAN, since our DFT code can't add it with our PAW files that hold 4f electrons in the core."], "caution": "Some of these results are doubtful; see the notes after them.", "values": {"lines_allowed_by_symmetry": 8, "strongest_line_cm-1": null, "strongest_line_percent_of_area": null, "strongest_line_efficiency_1e-9_per_cm_per_sr": null, "total_efficiency_1e-9_per_cm_per_sr": null, "lines": [{"frequency_cm-1": 95, "symmetry": "Tg", "kinetic_energy_and_motion": "Sb 100%"}, {"frequency_cm-1": 115, "symmetry": "Tg", "kinetic_energy_and_motion": "Sb 100%"}, {"frequency_cm-1": 124, "symmetry": "Eg", "kinetic_energy_and_motion": "Sb 100%"}, {"frequency_cm-1": 141, "symmetry": "Ag", "kinetic_energy_and_motion": "Sb 100%"}, {"frequency_cm-1": 166, "symmetry": "Eg", "kinetic_energy_and_motion": "Sb 100%"}, {"frequency_cm-1": 170, "symmetry": "Tg", "kinetic_energy_and_motion": "Sb 100%; stretches Os–Sb"}, {"frequency_cm-1": 171, "symmetry": "Ag", "kinetic_energy_and_motion": "Sb 100%"}, {"frequency_cm-1": 202, "symmetry": "Tg", "kinetic_energy_and_motion": "Sb 100%; stretches Os–Sb"}], "optical_modes_by_where_symmetry_allows_them": {"Raman": "2Ag + 2Eg + 4Tg", "infrared": "8Tu", "neither Raman nor infrared": "2Au + 2Eu"}}, "structure": {"cell": {"a": 9.362}, "sites": [["Nd", "2a", 0, 0, 0], ["Os", "8c", 0.25, 0.25, 0.25], ["Sb", "24g", 0, 0.1565, 0.3396]], "relaxed_in": "r²SCAN", "starting_structure": "a calculated one from the Materials Project"}, "ground_state": {"method": "r²SCAN", "program": "our DFT code", "energy_above_hull_meV_per_atom": 0, "magnetic_order_without_4f_moments": "none"}, "notes_on_the_results": {"notes": ["In r²SCAN the crystal has no gap, so any laser would be in resonance.", "An imaginary frequency means that in r²SCAN the crystal would distort along that vibration. Moving the atoms along the vibration at 21i cm⁻¹ would lower the space group to Imm2 or R3, or further, depending on how its components are combined.", "An imaginary mode, Tu at 21i cm⁻¹, isn't Raman-active, and so isn't among the lines.", "Its harmonic spectrum, by frozen waves, has a mode of 23i cm⁻¹ at Γ, so the crystal may distort at 0 K, and all of this is for the undistorted structure.", "The remaining notes are on the crystal's structure and ground state.", "The ground state's Fermi level lies about 0.6 eV below a gap of about 0.4 eV, with 1 hole between them for every 17 atoms."]}, "run_times": {"this_property": ["Our DFT code, r²SCAN DFPT Γ-point phonons with their ground state (17 atoms, 6×6×6 k-mesh): 24 min on 16 vCPUs (Intel Xeon)."]}}